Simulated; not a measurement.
{"formula": "C20H13Br2P", "space_group": "P-1", "property": "Bader charges", "method": {"name": "r²SCAN+rVV10, with Bader's analysis of the density", "program": "our DFT code", "known_error": "In our tests on over 100 crystals, our DFT code's and VASP's mean charges of an element differed by 0.01 e in the median, and by about 0.3 e at most, in perchlorates, where our DFT code's match a calculation with all the electrons."}, "notes": ["Sites are numbered by element in the order of the structure's list, and are given only where an element's atoms differ by 0.05 e or more.", "A Bader charge is not an oxidation state: in a salt it's usually smaller, and in an alloy it also counts how the atoms share the space.", "Our own script averages the atoms' charges, and gives any maximum of the density on a bond between two like atoms of a non-metal or metalloid to those atoms.", "The remaining notes are on the crystal's structure and ground state.", "In a crystal of molecules, the gap in r²SCAN+rVV10 was typically 35 to 45% narrower than by G₀W₀ in our tests."], "structure": {"cell": {"a": 9.413, "b": 9.997, "c": 10.386, "alpha": 100.32, "beta": 108.76, "gamma": 110.04}, "sites": [["C", "2i", 0.0197, 0.0139, 0.2464], ["C", "2i", 0.017, 0.8798, 0.2685], ["C", "2i", 0.0906, 0.1989, 0.6751], ["C", "2i", 0.086, 0.9317, 0.7204], ["C", "2i", 0.0902, 0.4383, 0.1534], ["C", "2i", 0.0965, 0.6775, 0.2781], ["C", "2i", 0.1172, 0.8043, 0.243], ["C", "2i", 0.1635, 0.3413, 0.1353], ["C", "2i", 0.1793, 0.5793, 0.2612], ["C", "2i", 0.1939, 0.1422, 0.6404], ["C", "2i", 0.1924, 0.0093, 0.6644], ["C", "2i", 0.2276, 0.5247, 0.7714], ["C", "2i", 0.2702, 0.6559, 0.7347], ["C", "2i", 0.3161, 0.5286, 0.9102], ["C", "2i", 0.328, 0.3828, 0.2251], ["C", "2i", 0.3443, 0.6175, 0.3509], ["C", "2i", 0.3995, 0.7899, 0.8362], ["C", "2i", 0.4191, 0.5216, 0.3335], ["C", "2i", 0.4454, 0.6623, 0.0105], ["C", "2i", 0.4877, 0.7933, 0.9735], ["H", "2i", 0.0379, 0.5938, 0.9171], ["H", "2i", 0.1053, 0.0757, 0.2061], ["H", "2i", 0.0836, 0.8268, 0.7365], ["H", "2i", 0.0919, 0.2335, 0.0501], ["H", "2i", 0.2017, 0.6534, 0.6272], ["H", "2i", 0.2733, 0.1988, 0.5925], ["H", "2i", 0.2723, 0.9646, 0.6357], ["H", "2i", 0.2828, 0.4273, 0.9398], ["H", "2i", 0.3865, 0.3081, 0.2121], ["H", "2i", 0.4318, 0.8911, 0.8064], ["H", "2i", 0.4099, 0.1029, 0.948], ["H", "2i", 0.4532, 0.4459, 0.595], ["H", "2i", 0.5129, 0.6647, 0.1181], ["P", "2i", 0.049, 0.3546, 0.6367], ["Br", "2i", 0.2678, 0.8841, 0.1618], ["Br", "2i", 0.4723, 0.8041, 0.504]], "relaxed_in": "r²SCAN+rVV10", "starting_structure": "a measured one from the Crystallography Open Database"}, "values": {"mean_charges_e": {"C": -0.12, "H": 0.06, "P": 1.71, "Br": -0.09}, "charges_of_unlike_sites_e": {"C1": -0.03, "C2": -0.01, "C3": -0.63, "C4": -0.03, "C5": -0.03, "C6": -0.52, "C7": -0.1, "C8": -0.03, "C9": 0.04, "C10": -0.01, "C11": -0.04, "C12": -0.61, "C13": -0.05, "C14": -0.03, "C15": -0.03, "C16": -0.11, "C17": -0.05, "C18": 0.0, "C19": -0.03, "C20": -0.05}, "mean_basin_volumes_Å3": {"C": 11.3, "H": 6.7, "P": 18.8, "Br": 35.3}}, "ground_state": {"method": "r²SCAN+rVV10", "program": "our DFT code", "energy_above_hull_meV_per_atom": 219, "magnetic_order": "none"}, "notes_on_the_results": {"notes": ["The basins leave out 2% of the cell, where the density is under 0.001 electrons per bohr³."]}, "run_times": {"this_property": ["Our DFT code, r²SCAN+rVV10 single point with Bader charges (72 atoms, 4×4×4 k-mesh): 1.8 min on 16 vCPUs (Intel Xeon)."]}}